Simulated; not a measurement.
{"formula": "CrSCl", "space_group": "R3m", "property": "magnetic ground state among collinear orders", "method": {"name": "r²SCAN+rVV10", "program": "dft", "known_error": "On insulators without a U in our tests, it told rightly whether a magnet has a net moment or is an antiferromagnet in 124 of 135, missed measured ordered moments by 0.4 μB on average, and gave an order to 9 of 22 that really have none. Its competing phases and elements may have used any of our builds. Put on one zero, their energies agreed within 0.13 meV per atom in nine of ten, but about one magnetic run in fifty ended in another state."}, "notes": ["The moments are spins alone, and a site's is that within a sphere whose radius is about 0.4 of its atom's shortest bond.", "Without a U, the gap in r²SCAN+rVV10 of a compound with moments on an open d shell can be several times too narrow."], "caution": "Some of these results are doubtful; see the notes after them.", "values": {"magnetic_order": "ferromagnetic", "kind_of_order_is_decided_in_this_method": false, "net_moment_μB_per_formula_unit": 3.0, "magnetisation_T": 0.59, "site_moments_μB": {"Cr": 2.78, "S": -0.13}, "list_of_orders": [{"order": "parallel spins", "energy_meV_per_magnetic_atom": 0}, {"order": "spins opposed in none of the Cr–Cr pairs at 3.42 Å, none at 5.93 Å and all at 6.19 Å", "energy_meV_per_magnetic_atom": 0.1}, {"order": "spins opposed in 1/3 of the Cr–Cr pairs at 3.42 Å, 2/3 at 5.93 Å and 1/6 at 6.19 Å", "energy_meV_per_magnetic_atom": 38}, {"order": "spins opposed in 2/3 of the Cr–Cr pairs at 3.42 Å, 1/3 at 5.93 Å and 1/3 at 6.19 Å", "energy_meV_per_magnetic_atom": 72}]}, "structure": {"cell": {"a": 3.423, "c": 17.605}, "sites": [["Cr", "3a", 0, 0, 0], ["S", "3a", 0, 0, 0.2629], ["Cl", "3a", 0, 0, 0.7508]], "relaxed_in": "r²SCAN+rVV10", "starting_structure": "a calculated one from the Alexandria database"}, "ground_state": {"method": "r²SCAN+rVV10", "program": "dft", "energy_above_hull_meV_per_atom": 13}, "notes_on_the_results": {"notes": ["By their coarse meshes of k-points, the list's energies can be several meV off.", "The crystal's relaxation began in space group Cm with 3 atoms in the primitive cell, and ended within 0.03 Å of the higher symmetry of space group R3m.", "Another structure of this formula, one built by analogy with a form of CrSBr, in space group Pmmn, lies 13 meV per atom below the crystal.", "The magnetic order is undecided, since the lowest states are too close to rank with confidence. One of them has opposed spins and no net moment, and the values are for another.", "This is the lowest state found from 12 collinear starts. The list's distances and energies, per Cr, are from rougher runs with fewer k-points, on the structure relaxed from parallel spins. With the two compared states relaxed and with the full k-points, the best other state lies 0.1 meV per Cr higher. The gap depends on the order: in r²SCAN+rVV10 and on the same k-points, another state, with opposed spins and no net moment, has a gap that is 0.21 eV wider. The list leaves out further states, from +72 up."]}}